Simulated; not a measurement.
{"formula": "Ag2Sn3I8", "space_group": "C2/m", "property": "orbital make-up of the electronic states", "method": {"name": "r²SCAN+rVV10, with Löwdin's projections of the states", "program": "our DFT code", "known_error": "In our tests on 61 crystals, our DFT code and VASP agreed within 0.05 eV on a centre and 1 point on a share nine times in ten, but another choice of orbitals often changes a share by 10 to 60% of itself, and typically moves a centre by 0.1 eV, or by 0.3 for an early metal's d and 0.7 for a metal's p."}, "notes": ["Our DFT code projects the states on free atoms' orbitals, made orthogonal by Löwdin's method, and our own script averages over energy, so counts and shares are approximate.", "A shell's centre is the mean energy of the middle 80% of its filled states, over all its element's atoms, and its marks are the means around their 10% and 90% points. Its count includes its share of the bonds, so a formally empty shell has one too.", "Energies are from the valence-band top, and states are counted down to −12 eV, or −17 for Sn 5s, Sn 5p and I 5p. A shell may have gaps between its marks, so its centre is a mean and needn't be a level. Weight in a distant band can pull a mark far out, and the centre too.", "The shares of the highest filled and the lowest empty state are means over any states that are degenerate with them. Those within 0.3 eV can differ, since a flatter band nearby can outweigh that state.", "The rest of the states lies in shells that aren't named, such as most elements' outer s, or in no orbital, as between the atoms. Most metals' empty p shells aren't projected on, so their neighbours' counts and shares take in part of that weight.", "These states are calculated without spin–orbit coupling, which would split I 5p and Sn 5p.", "The remaining notes are on the crystal's structure and ground state.", "r²SCAN+rVV10 puts Cu's and Ag's filled d levels too high, so such a compound's gap is typically 1 to 2 eV too narrow, and can close.", "With spin–orbit coupling a gap in r²SCAN+rVV10 is usually too narrow, so it needn't be nearer the real one than the gap without."], "structure": {"cell": {"a": 15.082, "b": 9.041, "c": 7.847, "beta": 110.45}, "sites": [["Ag", "4i", 0.3954, 0, 0.9343], ["Sn", "2a", 0, 0, 0], ["Sn", "4h", 0, 0.2484, 0.5], ["I", "4i", 0.1341, 0, 0.7612], ["I", "4i", 0.3689, 0, 0.2652], ["I", "8j", 0.1317, 0.2401, 0.2619]], "relaxed_in": "r²SCAN+rVV10", "starting_structure": "a calculated one from the Alexandria database"}, "values": {"filled_shells": {"Ag 4d": {"electrons_per_atom": 9.9, "centre_eV": -3.43, "lower_mark_eV": -4.2, "upper_mark_eV": -1.7}, "Sn 5s": {"electrons_per_atom": 2.0, "centre_eV": -5.52, "lower_mark_eV": -7.7, "upper_mark_eV": -0.4}, "Sn 5p": {"electrons_per_atom": 1.7, "centre_eV": null, "lower_mark_eV": null, "upper_mark_eV": -2.0}, "I 5p": {"electrons_per_atom": 5.3, "centre_eV": -2.3, "lower_mark_eV": -4.3, "upper_mark_eV": -0.8}}, "shares_within_0.3_eV_of_the_valence_band_top_percent": {"I 5p": 73, "Sn 5s": 22, "Ag 4d": 4, "Sn 5p": 1, "the rest": 1}, "shares_within_0.3_eV_of_the_conduction_band_bottom_percent": {"Sn 5p": 61, "I 5p": 11, "the rest": 28}, "shares_of_the_highest_filled_state_percent": {"I 5p": 73, "Sn 5s": 22, "Ag 4d": 5, "the rest": 1}, "shares_of_the_lowest_empty_state_percent": {"Sn 5p": 72, "I 5p": 2, "the rest": 25}}, "ground_state": {"method": "r²SCAN+rVV10", "program": "our DFT code", "energy_above_hull_meV_per_atom": 20, "magnetic_order": "none"}, "notes_on_the_results": {"notes": ["Part of Sn 5p lies far down, among the s bands, which pull its lower mark down to −11.4 eV, and can pull its centre too, which comes out at −3.80 eV, so neither is given as a value."]}, "run_times": {"this_property": ["Our DFT code, r²SCAN+rVV10 single point with density of states (13 atoms, 4×4×4 k-mesh, 8×8×8 k-mesh for the density of states): 90 s on 16 vCPUs (Intel Xeon)."]}}